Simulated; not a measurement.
{"material": "monolayer MoS₂ on Rh(111)", "family": "contacts to monolayer semiconductors", "design": {"channel": "MoS2", "contact": "Rh", "face": null}, "system": "monolayer MoS₂ on Rh(111)", "channel": "MoS₂", "contact": "Rh", "contact_structure": "fcc", "contact_face": "(111)", "method": "One unstrained sheet on a slab of the contact, relaxed in r²SCAN+rVV10 by our DFT code, with 0.1 eV of Gaussian smearing, from a structure that the learned potential PET-MAD had chosen and relaxed. The free sheet's HSE06 band edges, with spin–orbit shifts from r²SCAN in VASP, are placed by the electrostatic potential at the sheet's innermost atoms. The values are the cells' weighted mean.", "check_against_measurements": {"summary": "Against published spectra of 18 monolayers on clean conductors (such as those of Bruix et al.), hole barriers were 0.20 eV off (root mean square, and 0.64 at worst), and the change from one channel to another 0.13 eV off, while three monolayer transistors' electron barriers (Xing et al. and Liu et al.) were 0.16 to 0.63 eV under the calculated ones. The change from one contact to another is much less sure: in those spectra it was 0.23 eV off, no better than predicting no change (0.20), and in devices, mostly of thicker flakes that were calculated as one sheet, it was 0.34 eV off against 0.42, a gain that rests on one laboratory's series, with only 5 of 14 large calculated changes measured at half their size or more. One more measured contact gave no result, as its relaxation didn't settle. A later comparison, with one spectrum each of MoSSe, WSSe, PtTe₂, phosphorene, arsenene and PbI₂ (such as that of Sakano et al.), was worse: their hole barriers were 0.38 eV off (0.73 for phosphorene), and a change of channel 0.41 eV, against 0.73 for predicting none. Beyond those, only the dichalcogenides of Mo and W, PtSe₂, InSe and GaSe were compared. The other properties, the metallic compounds and most of the other contacts weren't.", "properties": {"electron barrier": {"bar": "missed, with an error of 0.23 eV in a change of contact in spectra, against 0.20 for predicting no change, though it met the bar in devices and, over all the spectra, for a change of channel", "least_change_taken_as_resolved": "0.45 eV"}, "hole barrier": {"bar": "missed, with an error of 0.23 eV in a change of contact in spectra, against 0.20 for predicting no change, though it met the bar in devices and, over all the spectra, for a change of channel", "least_change_taken_as_resolved": "0.45 eV"}}, "failed": {"a barrier's change between two contacts, against spectra": "an error in a change of 0.23 eV, against a bar of 0.40 and 0.20 for predicting no change, though it beat that against devices"}}, "limits": "This is an ideal, clean and static contact to an undoped sheet, unlike a metal that is evaporated straight onto one. The free sheet's edges are moved rigidly, which leaves out the contact's screening of the gap and the mixing of their states. Barriers read from transistors can be far lower. Only pure Fe, Co and Ni have spin, and no charge density wave is looked for, though a contact's free top layer can relax into one. The sheet can shift one thin slab's work function by up to about 0.3 eV.", "caution": "Some of these results are doubtful; see the notes after them.", "definitions": "The electron barrier is the sheet's conduction edge less the Fermi level, and the hole barrier the Fermi level less its valence edge. The spacing is between the two facing planes of atoms. The work of separation parts the two without letting either relax.", "free_sheet": {"structure": "2H", "lattice_A": [3.172, 3.172], "ionisation_energy_eV": 6.305, "electron_affinity_eV": 4.228}, "values": {"electron_barrier_eV": 0.869, "hole_barrier_eV": 1.208, "work_function_of_slab_underside_eV": 5.268, "vacuum_level_change_on_adding_sheet_eV": -0.238, "rigid_work_of_separation_J_per_m2": 1.532, "spacing_between_outer_planes_A": 2.215}, "cells": [{"contact_thickness": "4 planes", "contact_strains": [-0.0144, -0.0144], "area_A2": 78.44, "weight": 0.5, "values": {"electron_barrier_eV": 0.887, "hole_barrier_eV": 1.191, "work_function_of_slab_underside_eV": 5.241, "vacuum_level_change_on_adding_sheet_eV": -0.191, "rigid_work_of_separation_J_per_m2": 1.557, "spacing_between_outer_planes_A": 2.2}, "largest_force_eV_per_A": 0.011, "structure_from_learned_potential": {"cell_A": [[9.517, 0.0, 0.0], [-4.758, 8.242, 0.0], [0.0, 0.0, 26.0]], "symbols": ["Mo", "S", "S", "Mo", "S", "S", "Mo", "S", "S", "Mo", "S", "S", "Mo", "S", "S", "Mo", "S", "S", "Mo", "S", "S", "Mo", "S", "S", "Mo", "S", "S", "Rh", "Rh", "Rh", "Rh", "Rh", "Rh", "Rh", "Rh", "Rh", "Rh", "Rh", "Rh", "Rh", "Rh", "Rh", "Rh", "Rh", "Rh", "Rh", "Rh", "Rh", "Rh", "Rh", "Rh", "Rh", "Rh", "Rh", "Rh", "Rh", "Rh", "Rh", "Rh", "Rh", "Rh", "Rh", "Rh", "Rh", "Rh", "Rh", "Rh", "Rh", "Rh", "Rh", "Rh", "Rh", "Rh", "Rh", "Rh", "Rh", "Rh", "Rh", "Rh"], "positions_A": [[2.208, 5.778, 17.429], [2.182, 7.606, 19.0], [2.185, 7.606, 15.892], [0.585, 8.496, 17.43], [0.565, 10.358, 18.953], [0.573, 10.296, 15.826], [-0.994, 11.27, 17.362], [-0.956, 13.089, 18.952], [-0.96, 13.17, 15.828], [5.372, 5.798, 17.396], [5.375, 7.63, 18.953], [5.318, 7.656, 15.827], [3.752, 8.542, 17.431], [3.76, 10.389, 18.954], [3.694, 10.342, 15.83], [2.151, 11.271, 17.396], [2.182, 13.101, 18.949], [2.183, 13.102, 15.757], [8.538, 5.748, 17.394], [8.5, 7.582, 18.953], [8.573, 7.548, 15.827], [6.943, 8.524, 17.363], [6.94, 10.354, 18.91], [6.939, 10.354, 15.731], [5.353, 11.267, 17.364], [5.364, 13.074, 18.952], [5.417, 13.109, 15.824], [0.028, -0.038, 13.607], [2.571, 0.655, 13.532], [0.746, 2.52, 13.533], [-1.107, 4.445, 13.539], [-2.93, 6.331, 13.539], [5.143, 1.314, 13.606], [3.272, 3.17, 13.532], [1.415, 5.068, 13.606], [-0.384, 7.017, 13.608], [7.732, 1.899, 13.61], [5.864, 3.811, 13.54], [3.997, 5.671, 13.609], [2.195, 7.609, 13.633], [3.66, 7.185, 11.359], [-3.294, 7.819, 11.359], [-0.366, 1.479, 11.359], [7.321, 3.381, 11.359], [5.49, 5.283, 11.359], [4.026, 0.211, 11.359], [2.196, 2.113, 11.359], [0.366, 4.015, 11.359], [-1.464, 5.917, 11.359], [6.589, 0.845, 11.359], [4.758, 2.747, 11.359], [2.928, 4.649, 11.359], [1.098, 6.551, 11.359], [2.562, 6.129, 9.175], [5.124, 6.763, 9.175], [8.053, 0.423, 9.175], [6.223, 2.325, 9.175], [4.392, 4.227, 9.175], [-1.83, 7.396, 9.175], [1.098, 1.057, 9.175], [-0.732, 2.959, 9.175], [-2.562, 4.861, 9.175], [0.732, 8.03, 9.175], [3.66, 1.691, 9.175], [1.83, 3.593, 9.175], [0.0, 5.495, 9.175], [1.464, 5.072, 7.0], [4.026, 5.706, 7.0], [2.196, 7.608, 7.0], [5.124, 1.268, 7.0], [3.294, 3.17, 7.0], [-2.928, 6.34, 7.0], [4.758, 8.242, 7.0], [7.687, 1.902, 7.0], [5.856, 3.804, 7.0], [-0.366, 6.974, 7.0], [2.562, 0.634, 7.0], [0.732, 2.536, 7.0], [-1.098, 4.438, 7.0]]}, "structure_after_dft": {"cell_A": [[9.517, 0.0, 0.0], [-4.758, 8.242, 0.0], [0.0, 0.0, 26.0]], "symbols": ["Mo", "S", "S", "Mo", "S", "S", "Mo", "S", "S", "Mo", "S", "S", "Mo", "S", "S", "Mo", "S", "S", "Mo", "S", "S", "Mo", "S", "S", "Mo", "S", "S", "Rh", "Rh", "Rh", "Rh", "Rh", "Rh", "Rh", "Rh", "Rh", "Rh", "Rh", "Rh", "Rh", "Rh", "Rh", "Rh", "Rh", "Rh", "Rh", "Rh", "Rh", "Rh", "Rh", "Rh", "Rh", "Rh", "Rh", "Rh", "Rh", "Rh", "Rh", "Rh", "Rh", "Rh", "Rh", "Rh", "Rh", "Rh", "Rh", "Rh", "Rh", "Rh", "Rh", "Rh", "Rh", "Rh", "Rh", "Rh", "Rh", "Rh", "Rh", "Rh"], "positions_A": [[2.208, 5.78, 17.417], [2.183, 7.606, 18.986], [2.185, 7.607, 15.878], [0.59, 8.499, 17.418], [0.563, 10.37, 18.919], [0.568, 10.283, 15.797], [-0.994, 11.273, 17.324], [-0.948, 13.089, 18.917], [-0.962, 13.188, 15.797], [5.374, 5.802, 17.361], [5.387, 7.628, 18.92], [5.31, 7.67, 15.798], [3.753, 8.541, 17.419], [3.759, 10.396, 18.919], [3.681, 10.334, 15.8], [2.151, 11.274, 17.362], [2.184, 13.102, 18.903], [2.181, 13.102, 15.676], [8.541, 5.747, 17.36], [8.498, 7.577, 18.917], [8.59, 7.541, 15.796], [6.947, 8.526, 17.325], [6.942, 10.355, 18.865], [6.941, 10.354, 15.662], [5.355, 11.265, 17.325], [5.358, 13.065, 18.918], [5.43, 13.11, 15.794], [0.034, -0.054, 13.599], [2.573, 0.657, 13.543], [0.748, 2.515, 13.542], [-1.114, 4.444, 13.548], [-2.925, 6.321, 13.546], [5.154, 1.325, 13.598], [3.27, 3.168, 13.541], [1.401, 5.069, 13.597], [-0.384, 7.028, 13.596], [7.742, 1.89, 13.598], [5.871, 3.816, 13.549], [3.988, 5.664, 13.597], [2.195, 7.608, 13.648], [3.66, 7.185, 11.361], [-3.294, 7.819, 11.361], [-0.366, 1.479, 11.361], [7.321, 3.381, 11.361], [5.49, 5.283, 11.361], [4.026, 0.211, 11.361], [2.196, 2.113, 11.361], [0.366, 4.015, 11.361], [-1.464, 5.917, 11.361], [6.589, 0.845, 11.361], [4.758, 2.747, 11.361], [2.928, 4.649, 11.361], [1.098, 6.551, 11.361], [2.562, 6.129, 9.197], [5.124, 6.763, 9.197], [8.053, 0.423, 9.197], [6.223, 2.325, 9.197], [4.392, 4.227, 9.197], [-1.83, 7.396, 9.197], [1.098, 1.057, 9.197], [-0.732, 2.959, 9.197], [-2.562, 4.861, 9.197], [0.732, 8.03, 9.197], [3.66, 1.691, 9.197], [1.83, 3.593, 9.197], [0.0, 5.495, 9.197], [1.464, 5.072, 7.026], [4.026, 5.706, 7.026], [2.196, 7.608, 7.026], [5.124, 1.268, 7.026], [3.294, 3.17, 7.026], [-2.928, 6.34, 7.026], [4.758, 8.242, 7.026], [7.687, 1.902, 7.026], [5.856, 3.804, 7.026], [-0.366, 6.974, 7.026], [2.562, 0.634, 7.026], [0.732, 2.536, 7.026], [-1.098, 4.438, 7.026]]}}, {"contact_thickness": "5 planes", "contact_strains": [-0.0144, -0.0144], "area_A2": 78.44, "weight": 0.5, "values": {"electron_barrier_eV": 0.852, "hole_barrier_eV": 1.225, "work_function_of_slab_underside_eV": 5.295, "vacuum_level_change_on_adding_sheet_eV": -0.285, "rigid_work_of_separation_J_per_m2": 1.508, "spacing_between_outer_planes_A": 2.23}, "largest_force_eV_per_A": 0.009, "structure_from_learned_potential": {"cell_A": [[9.517, 0.0, 0.0], [-4.758, 8.242, 0.0], [0.0, 0.0, 28.219]], "symbols": ["Mo", "S", "S", "Mo", "S", "S", "Mo", "S", "S", "Mo", "S", "S", "Mo", "S", "S", "Mo", "S", "S", "Mo", "S", "S", "Mo", "S", "S", "Mo", "S", "S", "Rh", "Rh", "Rh", "Rh", "Rh", "Rh", "Rh", "Rh", "Rh", "Rh", "Rh", "Rh", "Rh", "Rh", "Rh", "Rh", "Rh", "Rh", "Rh", "Rh", "Rh", "Rh", "Rh", "Rh", "Rh", "Rh", "Rh", "Rh", "Rh", "Rh", "Rh", "Rh", "Rh", "Rh", "Rh", "Rh", "Rh", "Rh", "Rh", "Rh", "Rh", "Rh", "Rh", "Rh", "Rh", "Rh", "Rh", "Rh", "Rh", "Rh", "Rh", "Rh", "Rh", "Rh", "Rh", "Rh", "Rh", "Rh", "Rh", "Rh", "Rh", "Rh", "Rh", "Rh", "Rh"], "positions_A": [[5.709, 4.292, 19.582], [5.721, 6.099, 21.17], [5.774, 6.133, 18.042], [4.137, 7.014, 19.612], [4.099, 8.848, 21.171], [4.173, 8.814, 18.044], [2.542, 9.79, 19.581], [2.539, 11.621, 21.128], [2.537, 11.62, 17.949], [8.88, 4.295, 19.579], [8.918, 6.114, 21.17], [8.914, 6.196, 18.046], [7.324, 7.045, 19.647], [7.297, 8.872, 21.219], [7.301, 8.873, 18.11], [5.7, 9.763, 19.648], [5.679, 11.625, 21.171], [5.688, 11.561, 18.045], [12.024, 4.296, 19.615], [12.056, 6.126, 21.167], [12.055, 6.127, 17.975], [10.487, 7.066, 19.614], [10.49, 8.898, 21.172], [10.433, 8.925, 18.046], [8.867, 9.81, 19.65], [8.874, 11.657, 21.173], [8.808, 11.61, 18.05], [-0.018, 0.044, 15.828], [2.56, 0.635, 15.854], [0.751, 2.583, 15.827], [-1.12, 4.438, 15.747], [-2.978, 6.336, 15.826], [5.152, 1.229, 15.828], [3.34, 3.166, 15.831], [1.471, 5.079, 15.757], [-0.396, 6.938, 15.829], [7.696, 1.923, 15.749], [5.872, 3.787, 15.751], [4.019, 5.712, 15.755], [2.194, 7.598, 15.756], [3.66, 7.185, 13.584], [-3.294, 7.819, 13.584], [-0.366, 1.479, 13.584], [7.321, 3.381, 13.584], [5.49, 5.283, 13.584], [4.026, 0.211, 13.584], [2.196, 2.113, 13.584], [0.366, 4.015, 13.584], [-1.464, 5.917, 13.584], [6.589, 0.845, 13.584], [4.758, 2.747, 13.584], [2.928, 4.649, 13.584], [1.098, 6.551, 13.584], [2.562, 6.129, 11.37], [5.124, 6.763, 11.37], [8.053, 0.423, 11.37], [6.223, 2.325, 11.37], [4.392, 4.227, 11.37], [-1.83, 7.396, 11.37], [1.098, 1.057, 11.37], [-0.732, 2.959, 11.37], [-2.562, 4.861, 11.37], [0.732, 8.03, 11.37], [3.66, 1.691, 11.37], [1.83, 3.593, 11.37], [0.0, 5.495, 11.37], [1.464, 5.072, 9.173], [4.026, 5.706, 9.173], [2.196, 7.608, 9.173], [5.124, 1.268, 9.173], [3.294, 3.17, 9.173], [-2.928, 6.34, 9.173], [4.758, 8.242, 9.173], [7.687, 1.902, 9.173], [5.856, 3.804, 9.173], [-0.366, 6.974, 9.173], [2.562, 0.634, 9.173], [0.732, 2.536, 9.173], [-1.098, 4.438, 9.173], [0.366, 4.015, 7.0], [2.928, 4.649, 7.0], [1.098, 6.551, 7.0], [4.026, 0.211, 7.0], [2.196, 2.113, 7.0], [5.49, 5.283, 7.0], [3.66, 7.185, 7.0], [6.589, 0.845, 7.0], [4.758, 2.747, 7.0], [-1.464, 5.917, 7.0], [-3.294, 7.819, 7.0], [-0.366, 1.479, 7.0], [7.321, 3.381, 7.0]]}, "structure_after_dft": {"cell_A": [[9.517, 0.0, 0.0], [-4.758, 8.242, 0.0], [0.0, 0.0, 28.219]], "symbols": ["Mo", "S", "S", "Mo", "S", "S", "Mo", "S", "S", "Mo", "S", "S", "Mo", "S", "S", "Mo", "S", "S", "Mo", "S", "S", "Mo", "S", "S", "Mo", "S", "S", "Rh", "Rh", "Rh", "Rh", "Rh", "Rh", "Rh", "Rh", "Rh", "Rh", "Rh", "Rh", "Rh", "Rh", "Rh", "Rh", "Rh", "Rh", "Rh", "Rh", "Rh", "Rh", "Rh", "Rh", "Rh", "Rh", "Rh", "Rh", "Rh", "Rh", "Rh", "Rh", "Rh", "Rh", "Rh", "Rh", "Rh", "Rh", "Rh", "Rh", "Rh", "Rh", "Rh", "Rh", "Rh", "Rh", "Rh", "Rh", "Rh", "Rh", "Rh", "Rh", "Rh", "Rh", "Rh", "Rh", "Rh", "Rh", "Rh", "Rh", "Rh", "Rh", "Rh", "Rh", "Rh"], "positions_A": [[5.713, 4.289, 19.56], [5.719, 6.09, 21.151], [5.789, 6.132, 18.025], [4.14, 7.01, 19.595], [4.099, 8.843, 21.149], [4.187, 8.804, 18.028], [2.546, 9.793, 19.561], [2.541, 11.621, 21.102], [2.54, 11.62, 17.911], [8.88, 4.296, 19.559], [8.925, 6.115, 21.148], [8.918, 6.212, 18.029], [7.324, 7.046, 19.644], [7.299, 8.871, 21.212], [7.302, 8.873, 18.101], [5.706, 9.764, 19.646], [5.677, 11.632, 21.152], [5.683, 11.547, 18.03], [12.023, 4.299, 19.598], [12.058, 6.127, 21.142], [12.054, 6.127, 17.932], [10.492, 7.07, 19.597], [10.501, 8.898, 21.154], [10.426, 8.94, 18.031], [8.869, 9.808, 19.648], [8.874, 11.662, 21.151], [8.794, 11.605, 18.034], [-0.024, 0.059, 15.816], [2.56, 0.635, 15.872], [0.76, 2.595, 15.813], [-1.123, 4.432, 15.731], [-2.993, 6.336, 15.809], [5.16, 1.213, 15.814], [3.358, 3.16, 15.82], [1.479, 5.085, 15.744], [-0.408, 6.925, 15.816], [7.694, 1.928, 15.733], [5.877, 3.784, 15.733], [4.012, 5.712, 15.742], [2.199, 7.589, 15.741], [3.66, 7.185, 13.578], [-3.294, 7.819, 13.578], [-0.366, 1.479, 13.578], [7.321, 3.381, 13.578], [5.49, 5.283, 13.578], [4.026, 0.211, 13.578], [2.196, 2.113, 13.578], [0.366, 4.015, 13.578], [-1.464, 5.917, 13.578], [6.589, 0.845, 13.578], [4.758, 2.747, 13.578], [2.928, 4.649, 13.578], [1.098, 6.551, 13.578], [2.562, 6.129, 11.378], [5.124, 6.763, 11.378], [8.053, 0.423, 11.378], [6.223, 2.325, 11.378], [4.392, 4.227, 11.378], [-1.83, 7.396, 11.378], [1.098, 1.057, 11.378], [-0.732, 2.959, 11.378], [-2.562, 4.861, 11.378], [0.732, 8.03, 11.378], [3.66, 1.691, 11.378], [1.83, 3.593, 11.378], [0.0, 5.495, 11.378], [1.464, 5.072, 9.185], [4.026, 5.706, 9.185], [2.196, 7.608, 9.185], [5.124, 1.268, 9.185], [3.294, 3.17, 9.185], [-2.928, 6.34, 9.185], [4.758, 8.242, 9.185], [7.687, 1.902, 9.185], [5.856, 3.804, 9.185], [-0.366, 6.974, 9.185], [2.562, 0.634, 9.185], [0.732, 2.536, 9.185], [-1.098, 4.438, 9.185], [0.366, 4.015, 7.016], [2.928, 4.649, 7.016], [1.098, 6.551, 7.016], [4.026, 0.211, 7.016], [2.196, 2.113, 7.016], [5.49, 5.283, 7.016], [3.66, 7.185, 7.016], [6.589, 0.845, 7.016], [4.758, 2.747, 7.016], [-1.464, 5.917, 7.016], [-3.294, 7.819, 7.016], [-0.366, 1.479, 7.016], [7.321, 3.381, 7.016]]}}], "notes_on_the_results": {"notes": ["the sheet is chemically bound, by over 1 J/m², so mixed states may lie in its gap, and the barriers only say where the free sheet's edges would lie"]}, "run_times": ["starting structure from the learned potential PET-MAD, 2 runs (79 to 92 atoms): 45 to 65 s each on 16 vCPUs (AMD EPYC, Intel Xeon).", "r²SCAN+rVV10 relaxation in our DFT code, 2 runs (79 to 92 atoms): 306 to 380 s each on 16 vCPUs (AMD EPYC).", "r²SCAN+rVV10 single point in our DFT code, 2 runs (79 to 92 atoms): 124 to 382 s each on 60 vCPUs (AMD EPYC, Intel Xeon).", "r²SCAN+rVV10 single points on the whole and its two parts in our DFT code, 2 runs (79 to 92 atoms): 182 to 204 s each on 16 vCPUs (AMD EPYC, Intel Xeon)."]}